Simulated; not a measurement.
{"formula": "Ba2PN3", "space_group": "P-1", "property": "Seebeck coefficient against doping and temperature", "of": {"carriers": "electrons"}, "method": {"name": "Boltzmann equation at a constant relaxation time, on HSE06's bands with spin–orbit coupling, as our own script fitted them to its levels and r²SCAN's", "program": "The DFT code and BoltzTraP2 26.3.1", "known_error": "In our only tests with gaps over 1 eV in r²SCAN, on three oxides and TiCoSb, whose gaps reach 2.2 eV, it fell short of all 14 measured coefficients, typically by a third."}, "notes": ["BoltzTraP2 interpolated the bands from 515 k-points that symmetry leaves distinct, and misses further points near the edges by about 1 meV.", "Each mass is that of one parabolic band with as many electrons and the same conductivity or Seebeck coefficient.", "The values without an axis are for grains of all orientations side by side. In so low a symmetry the axes are the conductivity's principal ones, which are found anew at each doping and temperature.", "While one sign of carrier conducts, the coefficient depends on how the relaxation time changes with energy, and not on its length. The second set of values has scattering in proportion to the density of states, which in doped crystals missed measurements by more, nearly always falling short, and sometimes had the wrong sign.", "The highest power factor is sought among the dopings of 10¹⁷ to 10²¹ per cm³ that give the coefficient the carriers' own sign, and leave the Fermi level within 0.5 eV of the gap.", "Doping only moves the Fermi level in the static crystal's bands, which is crude at 10²¹ per cm³. Phonon drag and polarons are left out, and whether the crystal can be so doped or so heated isn't calculated.", "The remaining notes are on the crystal's structure and ground state.", "The gap in r²SCAN is typically 20 to 30% too narrow, by our tests."], "structure": {"cell": {"a": 5.942, "b": 6.208, "c": 6.973, "alpha": 72.72, "beta": 66.41, "gamma": 62.31}, "sites": [["Ba", "2i", 0.0752, 0.1921, 0.1602], ["Ba", "2i", 0.3289, 0.5605, 0.3028], ["P", "2i", 0.3744, 0.0552, 0.6797], ["N", "2i", 0.1817, 0.3365, 0.7266], ["N", "2i", 0.3166, 0.9616, 0.4979], ["N", "2i", 0.3914, 0.8489, 0.887]], "relaxed_in": "r²SCAN", "starting_structure": "a guess, made by putting other elements into another crystal's structure, and relaxing or resizing it with learned potentials"}, "values": {"net_doping_per_cm3": [1e+18, 1e+19, 1e+20, 1e+21], "seebeck_coefficient_microvolt_per_K": {"300 K": [-526, -332, -160, -49], "600 K": [-634, -436, -246, -95], "900 K": [-695, -497, -302, -133]}, "seebeck_coefficient_with_scattering_by_density_of_states_microvolt_per_K": {"300 K": [-438, -247, -103, -14], "600 K": [-555, -358, -176, -42], "900 K": [-618, -420, -229, -73]}, "seebeck_coefficient_by_axis_microvolt_per_K": {"best conducting": {"300 K": [-516, -323, -154, -47], "600 K": [-627, -429, -240, -92], "900 K": [-689, -491, -297, -131]}, "second": {"300 K": [-532, -338, -162, -48], "600 K": [-630, -432, -240, -93], "900 K": [-685, -487, -292, -136]}, "third": {"300 K": [-559, -364, -184, -59], "600 K": [-667, -469, -275, -107], "900 K": [-727, -529, -332, -138]}}, "conductivity_over_relaxation_time_1e18_per_ohm_m_s": {"300 K": [0.037, 0.37, 3.6, 29], "600 K": [0.034, 0.34, 3.3, 28], "900 K": [0.031, 0.31, 3.0, 26]}, "conductivity_over_relaxation_time_by_axis_1e18_per_ohm_m_s": {"best conducting": {"300 K": [0.067, 0.66, 6.1, 47], "600 K": [0.057, 0.57, 5.5, 44], "900 K": [0.05, 0.5, 4.9, 42]}, "second": {"300 K": [0.032, 0.32, 3.2, 25], "600 K": [0.029, 0.29, 2.9, 24], "900 K": [0.026, 0.26, 2.5, 22]}, "third": {"300 K": [0.013, 0.13, 1.4, 16], "600 K": [0.015, 0.15, 1.5, 16], "900 K": [0.016, 0.16, 1.6, 15]}}, "fermi_level_above_the_conduction_band_bottom_eV": {"300 K": [-0.09, -0.02, 0.05, 0.23], "600 K": [-0.24, -0.12, 0.01, 0.21], "900 K": [-0.42, -0.24, -0.05, 0.19]}, "conductivity_mass_in_electron_masses": {"300 K": [0.76, 0.76, 0.79, 0.96], "600 K": [0.83, 0.83, 0.85, 1.0], "900 K": [0.92, 0.92, 0.94, 1.1]}, "seebeck_mass_in_electron_masses": {"300 K": [1.3, 1.3, 1.5, 1.7], "600 K": [1.5, 1.5, 1.5, 1.7], "900 K": [1.6, 1.6, 1.6, 1.7]}, "highest_power_factor_over_relaxation_time_1e10_W_per_m_K2_s": {"300 K": 9.6, "600 K": 26, "900 K": 47}, "doping_at_that_power_factor_per_cm3": {"300 K": 2e+20, "600 K": 5e+20, "900 K": 9e+20}, "seebeck_coefficient_at_that_power_factor_microvolt_per_K": {"300 K": -126, "600 K": -132, "900 K": -138}, "gap_of_these_bands_eV": 2.92}, "ground_state": {"method": "r²SCAN", "program": "dft", "energy_above_hull_meV_per_atom": 0, "magnetic_order": "none"}, "notes_on_the_results": {"notes": ["The bands are r²SCAN's, corrected by a fit to HSE06's own levels at 50 k-points. Near the edges the fit misses a point that is left out of it by about 5 meV, on average.", "The bands have a gap of 2.92 eV, against a gap of 2.23 eV in r²SCAN with spin–orbit coupling.", "Within 0.3 eV of their bottom, the conduction bands have minima at the zone-boundary point k = (0, 0.5, 0.5) (one valley) and at the zone-boundary point k = (0, 0.5, 0.5) (one valley, 0.04 eV higher). Here k is in the reciprocal axes of the conventional cell. Valleys with a barrier of under 15 meV between them count as one."]}, "run_times": {"this_property": ["r²SCAN+SOC single point with band energies, 6 runs (12 atoms, 48 k-points): from 11 s (bands at 17 k-points) to 44 s (bands at 149 k-points) on 16 vCPUs, summing to 2.5 min.", "Gaussian-process model of a hybrid's correction to the bands, 3 runs: 3 s each on 4 vCPUs, summing to 9 s.", "HSE06+SOC single point with band energies, 2 runs (12 atoms, 3×3×3 k-mesh, light settings): 78 s (bands at 20 k-points) and 95 s (bands at 16 k-points) on 16 vCPUs (Intel Xeon).", "BoltzTraP2, band interpolation and Boltzmann transport (12 atoms, 10 bands, 515 irreducible k-points): 10 s on 4 vCPUs (Intel Xeon).", "BoltzTraP2, band interpolation and search for valleys (12 atoms, 10 bands, 515 irreducible k-points): 6 s on 4 vCPUs (Intel Xeon).", "Together these used 88 vCPU-minutes."]}}